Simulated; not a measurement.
{"formula": "Sr3NiPtO6", "space_group": "R-3c", "property": "orbital make-up of the electronic states", "method": {"name": "r²SCAN+U (U = 2.4 eV on Ni), with Löwdin's projections of the states", "program": "our DFT code", "known_error": "In our tests on eleven compounds of Cr to Ni, VASP's U, which acts on other orbitals than our DFT code's, gave the d states 1 to 9 points more of the valence edge, in one made the lowest empty state another band's, and moved the d states' centre up by up to 0.4 eV and the anion's p down by up to 0.6 in the five where those were compared, while another choice of orbitals often changes a share by 10 to 60% of itself."}, "notes": ["Our DFT code projects the states on free atoms' orbitals, made orthogonal by Löwdin's method, and our own script averages over energy, so counts and shares are approximate.", "A shell's centre is the mean energy of the middle 80% of its filled states, over all its element's atoms, and its marks are the means around their 10% and 90% points. Its count includes its share of the bonds, so a formally empty shell has one too.", "What a shell has below the lowest energy that is counted, as in the 2s bands of N, O and F, is left out, so its count can be short.", "Energies are from the valence-band top, and states are counted down to −12 eV. A shell may have gaps between its marks, so its centre is a mean and needn't be a level. Weight in a distant band can pull a mark far out, and the centre too.", "The U lowers the filled states of the shell that it acts on and raises the empty ones, so these figures depend on its size.", "The shares of the highest filled and the lowest empty state are means over any states that are degenerate with them. Those within 0.3 eV can differ, since a flatter band nearby can outweigh that state.", "The rest of the states lies in shells that aren't named, such as most elements' outer s, or in no orbital, as between the atoms. Most metals' empty p shells aren't projected on, so their neighbours' counts and shares take in part of that weight.", "The empty d shell of Sr is projected on for the shares, and not for the counts.", "The d shell of Sr is wide enough to take in part of the neighbours' states, so its weight in the filled states can be too high.", "These states are calculated without spin–orbit coupling, which would split Pt 5d.", "The remaining notes are on the crystal's structure and ground state.", "In our tests on oxides of divalent Mn or Ni, the gap in r²SCAN with a U was mostly too narrow, by up to 1.8 eV.", "With spin–orbit coupling a gap in r²SCAN+U is usually too narrow, so it needn't be nearer the real one than the gap without.", "r²SCAN+U can choose the wrong magnetic order, or give one to a crystal that really has none."], "caution": "The crystal's structure or ground state is in some doubt; see the notes after the results.", "values": {"filled_shells": {"Ni 3d": {"electrons_per_atom": 8.2, "centre_eV": -3.46, "lower_mark_eV": -5.6, "upper_mark_eV": -1.4}, "Pt 5d": {"electrons_per_atom": 7.6, "centre_eV": -3.82, "lower_mark_eV": -5.9, "upper_mark_eV": -0.4}, "O 2p": {"electrons_per_atom": 5.2, "centre_eV": -2.78, "lower_mark_eV": -5.5, "upper_mark_eV": -0.9}}, "shares_within_0.3_eV_of_the_valence_band_top_percent": {"O 2p": 56, "Pt 5d": 34, "Ni 3d": 5, "Sr 4d": 2, "the rest": 3}, "shares_within_0.3_eV_of_the_conduction_band_bottom_percent": {"Ni 3d": 47, "O 2p": 23, "Pt 5d": 20, "Sr 4d": 4, "the rest": 6}, "shares_of_the_highest_filled_state_percent": {"O 2p": 61, "Pt 5d": 31, "Ni 3d": 5, "Sr 4d": 1, "the rest": 2}, "shares_of_the_lowest_empty_state_percent": {"Ni 3d": 80, "O 2p": 10, "Sr 4d": 3, "Pt 5d": 3, "the rest": 4}, "other_spins_edge_below_the_valence_band_top_eV": 0.14, "other_spins_edge_above_the_conduction_band_bottom_eV": 0.21, "top_and_bottom_have_opposite_spins": true}, "structure": {"cell": {"a": 9.589, "c": 11.201}, "sites": [["Sr", "18e", 0.3649, 0, 0.25], ["Ni", "6a", 0, 0, 0.25], ["Pt", "6b", 0, 0, 0], ["O", "36f", 0.0257, 0.1744, 0.3852]], "relaxed_in": "r²SCAN+U (U = 2.4 eV on Ni)", "starting_structure": "a calculated one from the Materials Project"}, "ground_state": {"method": "r²SCAN+U", "program": "our DFT code", "energy_above_hull_meV_per_atom": 0, "magnetic_order": "ferromagnetic", "kind_of_order_is_decided_in_this_method": false}, "notes_on_the_results": {"notes": ["The remaining notes are on the crystal's structure and ground state.", "The magnetic order is undecided, since the lowest states are too close to rank with confidence.", "The gap depends on the order: in r²SCAN+U and on the same k-points, another state, with opposed spins and no net moment, has a gap that is 0.13 eV wider."]}, "run_times": {"this_property": ["Our DFT code, r²SCAN+U single point with density of states, 2 runs (22 atoms, 4×4×4 k-mesh, 9×9×9 k-mesh for the density of states, spin-polarised): 39 to 40 s each on 16 vCPUs (AMD EPYC).", "Of these, the runs added for the analysis of the shells (methods run: r²SCAN+U) used 11 vCPU-minutes.", "Of these, the runs added for the analysis of the band edges (methods run: r²SCAN+U) used 10 vCPU-minutes.", "A calculation may also rest on runs that weren't added for it."]}}